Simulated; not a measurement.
{"formula": "Ba2ZnO3", "space_group": "C2/c", "property": "point defect", "of": {"defect": "interstitial Zn"}, "method": {"name": "HSE06 supercell at one k-point, with the atoms held where r²SCAN left them after a search in PBEsol, and corrected for its size", "program": "VASP 6.6.1, with our DFT code for the band gap and the permittivities, and pydefect 0.10.1 for the correction", "known_error": "This sort of defect wasn't checked systematically, but donors' levels deeper than 0.1 eV were 0.3 eV from measured ones on average, and anion vacancies' 0.5 eV."}, "notes": ["Charges from +2 to 0 were calculated, in a supercell of 72 atoms whose images lie 10.5 Å apart. There, at one mean-value k-point, away from Γ, VASP relaxed seven defect structures with PBEsol, and then, with r²SCAN, the best at each charge that the defect held. A relaxation stops, often at its first step in the second functional, once it is predicted to gain under 4 meV more in the first or 8 meV in the second, and that gain is counted. One that runs out of steps may have up to 50 meV left. The size correction (after Kumagai and Oba) uses a static permittivity of 17 to 22 by axis.", "Only its likeliest places were calculated, so a lower one may have been missed. Only the nearest neighbours are listed, so longer bonds may be left out.", "The remaining notes are on the crystal's structure and ground state.", "The gap in r²SCAN is typically 20 to 30% too narrow, by our tests."], "caution": "Some of these results are doubtful; see the notes after them.", "structure": {"cell": {"a": 5.849, "b": 11.374, "c": 12.585, "beta": 93.29}, "sites": [["Ba", "8f", 0.2336, 0.2051, 0.3474], ["Ba", "8f", 0.2409, 0.1037, 0.925], ["Zn", "8f", 0.2294, 0.4983, 0.8362], ["O", "4e", 0, 0.003, 0.25], ["O", "4e", 0, 0.4063, 0.25], ["O", "8f", 0.1818, 0.3297, 0.8669], ["O", "8f", 0.2271, 0.0985, 0.5352]], "relaxed_in": "r²SCAN", "starting_structure": "a measured one from the Crystallography Open Database"}, "values": {"host_band_gap_eV": 4.41, "stable_charges": [2, 0], "further_charges_may_be_stable": true, "transition_levels": [{"charges": "+2/0", "above_valence_band_eV": 3.0, "below_conduction_band_eV": 1.4}]}, "ground_state": {"method": "r²SCAN", "program": "our DFT code", "energy_above_hull_meV_per_atom": 0, "magnetic_order": "none"}, "notes_on_the_results": {"notes": ["VASP then ran HSE06 on three of the defect's structures and on the perfect cell, with the atoms held. Those are the states that were stable in r²SCAN or might become so, and the hybrid hasn't tested any other charge. The valence-band top is the perfect cell's highest level, moved by r²SCAN's step from its k-point to the true top, and the gap of 4.4 eV is HSE06's by our DFT code.", "As the Fermi level rises through the gap, the defect's charge goes from +2 to 0. (+2/0) lies 3.00 eV above the valence-band top and 1.40 eV below the conduction-band bottom. It takes more than one electron at once (negative U), and there the charge +1 lies 0.44 eV higher. No negative state was found to be stable in the gap.", "Counting from the valence-band top, the study from r²SCAN's energies, in the same gap, has (+2/0) at 2.97 eV.", "At a charge of +2, it has 3 O at 1.91 Å. At a charge of 0, it has 1 O at 1.93 Å.", "No run was made at a negative charge, since the search stops where PBEsol shows no level of the defect's own for more electrons, so such a state isn't ruled out.", "HSE06 often makes so wide a gap too narrow, by a few tenths of an eV or, in the widest, by over 2 eV, so levels may lie further from one edge or both than is given, and one just inside the true gap may be missed."]}, "run_times": {"this_property": ["Our DFT code, r²SCAN single point (24 atoms, 24 k-points): 13 s on 4 vCPUs (AMD EPYC).", "Our DFT code, HSE06 single point with band energies (24 atoms, 20 k-points, bands at 1 k-point): 2.6 min on 16 vCPUs (AMD EPYC).", "Our DFT code, r²SCAN single point with band energies (24 atoms, 50 k-points, bands at 4 k-points): 10 s on 16 vCPUs (AMD EPYC).", "Our DFT code, r²SCAN DFPT Γ-point phonons, permittivity and Born charges with their ground state (24 atoms, 24 k-points, further k-points of its own for the field's response): 72 s on 16 vCPUs (AMD EPYC).", "pydefect, finite-size charge corrections, 9 runs: 2 to 3 s each on 4 vCPUs, summing to 22 s.", "Its runs, timed or not, include those on the perfect crystal, and the semilocal search for the defect's structures."]}}